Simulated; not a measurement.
{"formula": "C10H9NO6", "space_group": "P-1", "property": "Bader charges", "method": {"name": "r²SCAN+rVV10, with Bader's analysis of the density", "program": "our DFT code", "known_error": "In our tests on over 100 crystals, our DFT code's and VASP's mean charges of an element differed by 0.01 e in the median, and by about 0.3 e at most, in perchlorates, where our DFT code's match a calculation with all the electrons."}, "notes": ["Sites are numbered by element in the order of the structure's list, and are given only where an element's atoms differ by 0.05 e or more.", "A Bader charge is not an oxidation state: in a salt it's usually smaller, and in an alloy it also counts how the atoms share the space.", "Our own script averages the atoms' charges, and gives any maximum of the density on a bond between two like atoms of a non-metal or metalloid to those atoms.", "The remaining notes are on the crystal's structure and ground state.", "In a crystal of molecules, the gap in r²SCAN+rVV10 was typically 35 to 45% narrower than by G₀W₀ in our tests."], "structure": {"cell": {"a": 3.791, "b": 10.538, "c": 12.533, "alpha": 106.95, "beta": 95.31, "gamma": 92.22}, "sites": [["C", "2i", 0.0007, 0.0602, 0.2658], ["C", "2i", 0.0112, 0.2125, 0.7989], ["C", "2i", 0.1147, 0.8575, 0.1321], ["C", "2i", 0.1316, 0.0067, 0.6646], ["C", "2i", 0.1242, 0.9959, 0.1646], ["C", "2i", 0.135, 0.1449, 0.6978], ["C", "2i", 0.2441, 0.7894, 0.0229], ["C", "2i", 0.2827, 0.2161, 0.6236], ["C", "2i", 0.3489, 0.5836, 0.8967], ["C", "2i", 0.4245, 0.4242, 0.5986], ["H", "2i", 0.0126, 0.3197, 0.8239], ["H", "2i", 0.1328, 0.5714, 0.83], ["H", "2i", 0.2322, 0.9534, 0.5871], ["H", "2i", 0.2265, 0.0511, 0.1123], ["H", "2i", 0.2733, 0.3954, 0.5159], ["H", "2i", 0.4185, 0.488, 0.9057], ["H", "2i", 0.2981, 0.5948, 0.4102], ["H", "2i", 0.3963, 0.5278, 0.6431], ["H", "2i", 0.4247, 0.3629, 0.1216], ["O", "2i", 0.1562, 0.7403, 0.6206], ["O", "2i", 0.1773, 0.2651, 0.2494], ["O", "2i", 0.2335, 0.6567, 0.0025], ["O", "2i", 0.284, 0.3485, 0.6664], ["O", "2i", 0.3489, 0.8465, 0.9598], ["O", "2i", 0.3943, 0.1612, 0.5356], ["N", "2i", 0.0077, 0.2057, 0.3007]], "relaxed_in": "r²SCAN+rVV10", "starting_structure": "a measured one from the Crystallography Open Database"}, "values": {"mean_charges_e": {"C": 0.44, "H": 0.1, "O": -0.95, "N": 0.4}, "charges_of_unlike_sites_e": {"C1": 0.23, "C2": -0.02, "C3": 0.01, "C4": 0.03, "C5": 0.03, "C6": 0.01, "C7": 1.65, "C8": 1.66, "C9": 0.4, "C10": 0.39, "H1": 0.11, "H2": 0.07, "H3": 0.19, "H4": 0.18, "H5": 0.08, "H6": 0.06, "H7": 0.07, "H8": 0.09, "H9": 0.09, "O1": -0.48, "O2": -0.49, "O3": -1.15, "O4": -1.15, "O5": -1.21, "O6": -1.21}, "mean_basin_volumes_Å3": {"C": 8.7, "H": 5.7, "O": 15.3, "N": 7.2}}, "ground_state": {"method": "r²SCAN+rVV10", "program": "our DFT code", "energy_above_hull_meV_per_atom": 348, "magnetic_order": "none"}, "notes_on_the_results": {"notes": ["The remaining notes are on the crystal's structure and ground state.", "Its volume ends 8% smaller than in the measured structure from which it began. The calculation leaves out thermal and zero-point expansion."]}, "run_times": {"this_property": ["Our DFT code, r²SCAN+rVV10 single point with Bader charges (52 atoms, 90 k-points): 32 s on 16 vCPUs (AMD EPYC)."]}}